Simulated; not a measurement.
{"film": "amorphous HfO₂", "guest": "Bi", "charge": "+3", "method": "Plane-wave PAW DFT in our DFT code, at Γ, in fixed periodic cells with one added atom of the guest. Many starts were proposed by a learned potential, and r²SCAN found every structure here, with a cutoff of 330 eV, coarse grids and a held total spin. Energies are single points at those structures, with a free spin and the program's search for lower electronic states, in r²SCAN, r²SCAN+rVV10 and PBEsol at 570 eV, and in HSE06 and DD-PBE0 at 510 eV. (The cutoffs are smooth, and the program's warnings quote their upper ends, 10% higher.) Another method may prefer another site, spin or path than r²SCAN's. DD-PBE0 is PBE0 with 1/ε∞ of exact exchange, here 0.23. A full shell with a wide gap was tested for a magnetic state only in r²SCAN. There is no spin–orbit coupling, and no thermal or zero-point term. A cell's highest filled and lowest empty Kohn–Sham levels are given where they lie at the guest, shifted for its images, which can put them outside the gap.", "cells": "The film is modelled by 6 periodic cells, with no surface, which were chosen from 12 for a low energy and a wide gap. First the learned potential PET-MAD-S 1.6 quenched them from the melt at a median rate of about 70 K/ps, with springs to keep hot anions from pairing. r²SCAN, in an earlier build of our DFT code, then aged each by keeping whichever of over 100 local disturbances lowered it, and r²SCAN+rVV10 relaxed it to zero stress. This record uses 4 of them.", "check_against_measurements": "This film and charge haven't been checked. In the method's main check, which it missed, singly charged ions' barriers in SiO₂ and As₂Se₃ were about a quarter too low. Six looser comparisons were from 56% too low to 31% too high, and four disputed or doubtful measurements were missed by factors of 2 to 9.", "known_errors": "Cells' barriers scatter by a median 21% of their mean. A missed chain leaves a barrier too high, and a missed site too low. Searched twice as hard from another seed, 11 barriers under 2.8 eV moved by a mean of 7% (37% at worst). Higher ones are usually too high: 11 moved by a mean of 12% (39% at worst), mostly downwards. The RPA, at r²SCAN's structures, differed from 113 full shells' barriers by a mean of 4%, and VASP's r²SCAN from 14 barriers by 1%. In cells four times as large, 9 barriers at charge +1 moved by a mean of 1.4%, and 3 other saddles weren't found again. Real films have rarer and deeper traps, and other defects, than a few small cells do.", "film_alone": {"atoms_in_a_cell": {"Hf": 36, "O": 72}, "density_g_per_cm3": 9.71, "r²SCAN_permittivity_at_Γ_as_a_median_of_three_cells": {"static": 19.0, "optical": 4.43}, "gap_at_Γ_eV": {"r²SCAN": 4.46, "r²SCAN+rVV10": 4.43, "PBEsol": 3.91, "HSE06": 5.57, "DD-PBE0": 6.14}}, "definitions": "A cell's barrier is the highest top on the lowest chain of hops found that takes the guest from its lowest site to a site at least 10 Å away, and counts from the lowest site. The search, in r²SCAN, pulled the guest from the low sites in many directions, ran elastic bands between some of them, converged the saddles that mattered, and relaxed to both sides of each. The other methods were run only at the first site and r²SCAN's one or two highest tops, so they can miss their own highest. It's that atom's own barrier, with no field and no other defect. The charge is the whole cell's, and the barrier has no correction for its images. The film's strain energy is that of its atoms as they stand, with the guest taken away, over the untouched film. Its lasting change compares the last site with the first, each emptied and relaxed. Two of the film's atoms count as bonded up to 0.33 Å over their covalent radii's sum, unless both are Si, Ge, B or P and they share two or more N, O or C neighbours. A bond is listed as broken or made only if their distance also changes by over 0.5 Å, and a metal's contacts with metals, Si or Ge aren't listed.", "this_charge's_mean_energy_over_the_stablest_at_mid-gap_eV": {"r²SCAN": 0.0, "HSE06": 0.0}, "methods_spread_percent_of_r²SCAN's": 10, "methods_agree_on_the_cells'_order": true, "by_cell": {"cell 2": {"search": "7 paths that a learned potential proposed, 323 pulls and 10 bands met 174 sites and 46 converged saddles, in 16,043 force calls, of which the last 5,549 gained little or nothing.", "r²SCAN": {"first_site": {"film's_bonds_changed": {"broken": {"Hf–O": 27}, "made": {"Hf–O": 32}}, "neighbours_Å": "O 2.12, O 2.18, O 2.24, O 2.52, O 2.60", "guest's_Bader_charge_e": 1.91, "cell's_moment_μB": 0, "film's_strain_energy_eV": 2.13}, "highest_top": {"distance_from_the_lowest_site_Å": 6.7, "film's_bonds_changed_since_then": {"broken": {"Hf–O": 28}, "made": {"Hf–O": 24}}, "neighbours_Å": "O 2.08, O 2.09, O 2.24, O 2.38, O 2.50, O 2.64, Hf 2.87", "guest's_Bader_charge_e": 1.83, "cell's_moment_μB": 0, "lowest_empty_level": {"over_the_film's_valence_edge_eV": 3.3, "share_on_the_guest": 0.1}, "film's_strain_energy_eV": 6.9, "atoms_within_3.6_Å_of_the_guest_xyz": "O -1.82 -0.60 0.80; O 0.31 -0.27 2.05; O 1.02 1.94 0.44; O -1.49 1.76 -0.60; O 0.82 -2.36 -0.09; O -1.10 -1.21 -2.08; O 2.47 -0.72 -1.18; Hf 0.90 -1.61 -2.20; Hf -2.99 0.34 -0.51; Hf 0.58 2.00 2.45; Hf 2.90 1.30 -0.81; Hf 0.45 -2.49 2.23; Hf 0.06 3.17 -1.17; O 1.58 2.15 -2.10; Hf -2.15 -0.04 2.74"}, "hops": [{"top_eV": 2.71, "top_is": "a site with next to no barrier beside it", "next_site_eV": 0.21, "neighbours_there_Å": "O 2.10, O 2.20, O 2.27, O 2.43, O 2.49", "guest_moves_Å": 0.2, "film's_largest_move_Å": 0.8, "lesser_sites_passed": 2}, {"top_eV": 3.7, "top_is": "the highest point of a pull or a band, as no saddle converged", "neighbours_at_the_top_Å": "O 1.95, O 2.19, O 2.24, O 2.70", "next_site_eV": 1.02, "guest_moves_Å": 0.1, "film's_largest_move_Å": 1.5}, {"top_eV": 4.47, "top_is": "the highest point of a pull or a band, as no saddle converged", "neighbours_at_the_top_Å": "O 2.06, O 2.11, O 2.22, O 2.23", "next_site_eV": 2.39, "neighbours_there_Å": "O 2.10, O 2.13, O 2.22, O 2.26, O 2.50, O 2.61", "guest_moves_Å": 3.4, "film's_largest_move_Å": 4.1, "lesser_sites_passed": 5}, {"top_eV": 4.41, "next_site_eV": 1.64, "neighbours_there_Å": "O 2.12, O 2.15, O 2.22, O 2.44, O 2.51", "guest_moves_Å": 7.6, "film's_largest_move_Å": 0.8, "lesser_sites_passed": 3}, {"neighbours_at_the_top_Å": "O 2.08, O 2.09, O 2.24, O 2.38, O 2.50, O 2.64, Hf 2.87", "next_site_eV": 1.99, "guest_moves_Å": 4.0, "film's_largest_move_Å": 2.8, "lesser_sites_passed": 7}, {"top_eV": 3.53, "neighbours_at_the_top_Å": "O 2.12, O 2.23, O 2.23, O 2.31, O 2.38, O 2.49", "next_site_eV": 2.46, "neighbours_there_Å": "O 2.06, O 2.08, O 2.10, O 2.38", "guest_moves_Å": 1.6, "film's_largest_move_Å": 1.2, "lesser_sites_passed": 4}], "film's_bonds_changed_at_the_end": {"broken": {"Hf–O": 22}, "made": {"Hf–O": 17}}, "lasting_change_in_the_film_eV": 2.39}}, "cell 3": {"search": "7 paths that a learned potential proposed, 171 pulls and 11 bands met 99 sites and 26 converged saddles, in 9,316 force calls, of which the last 4,682 gained little or nothing.", "r²SCAN": {"lowest_site": {"film's_bonds_changed": "none", "guest's_Bader_charge_e": 1.94, "cell's_moment_μB": 0, "lowest_empty_level": {"over_the_film's_valence_edge_eV": 3.17, "share_on_the_guest": 0.33}, "film's_strain_energy_eV": 3.44}, "highest_top": {"distance_from_the_lowest_site_Å": 6.8, "film's_bonds_changed_since_then": {"broken": {"Hf–O": 8}, "made": {"Hf–O": 8}}, "guest's_Bader_charge_e": 1.92, "cell's_moment_μB": 0, "highest_filled_level": {"over_the_film's_valence_edge_eV": -0.15, "share_on_the_guest": 0.13}, "lowest_empty_level": {"over_the_film's_valence_edge_eV": 3.27, "share_on_the_guest": 0.38}, "film's_strain_energy_eV": 7.52}, "hops": [{"top_eV": 4.95, "neighbours_at_the_top_Å": "O 2.13, O 2.23, O 2.26, O 2.29, O 2.52", "next_site_eV": 0.83, "neighbours_there_Å": "O 2.12, O 2.18, O 2.27, O 2.36, O 2.74", "guest_moves_Å": 6.3, "film's_largest_move_Å": 1.3, "lesser_sites_passed": 5}, {"top_eV": 2.49, "neighbours_at_the_top_Å": "O 2.19, O 2.31, O 2.31, O 2.32, O 2.32, O 2.73", "next_site_eV": 0.75, "neighbours_there_Å": "O 2.23, O 2.25, O 2.29, O 2.38, O 2.48, O 2.63", "guest_moves_Å": 0.7, "film's_largest_move_Å": 2.1, "lesser_sites_passed": 1}, {"top_eV": 3.31, "next_site_eV": 1.68, "guest_moves_Å": 3.7, "film's_largest_move_Å": 1.2, "lesser_sites_passed": 4}, {"next_site_eV": 2.64, "neighbours_there_Å": "O 2.12, O 2.17, O 2.26, O 2.40, O 2.43, O 2.61, O 2.71", "guest_moves_Å": 4.7, "film's_largest_move_Å": 2.0, "lesser_sites_passed": 9}, {"top_eV": 3.95, "neighbours_at_the_top_Å": "O 2.13, O 2.19, O 2.24, O 2.39, O 2.44", "next_site_eV": 2.65, "neighbours_there_Å": "O 2.16, O 2.18, O 2.19, O 2.55, O 2.56, O 2.60", "guest_moves_Å": 1.2, "film's_largest_move_Å": 1.9, "lesser_sites_passed": 2}, {"top_eV": 3.62, "neighbours_at_the_top_Å": "O 2.14, O 2.29, O 2.29, O 2.37, O 2.46, O 2.64", "next_site_eV": 2.68, "neighbours_there_Å": "O 2.16, O 2.33, O 2.34, O 2.37, O 2.43, O 2.61", "guest_moves_Å": 1.4, "film's_largest_move_Å": 1.6, "lesser_sites_passed": 1}], "film's_bonds_changed_at_the_end": {"broken": {"Hf–O": 7}, "made": {"Hf–O": 4}}, "lasting_change_in_the_film_eV": 0.0}}, "cell 4": {"search": "11 paths that a learned potential proposed, 493 pulls and 21 bands met 311 sites and 75 converged saddles, in 29,391 force calls, of which the last 9,317 gained little or nothing. It had gone on from a lower site that was found after it first ended.", "r²SCAN": {"lowest_site": {"film's_bonds_changed": {"broken": {"Hf–O": 15}, "made": {"Hf–O": 19}}, "guest's_Bader_charge_e": 1.98, "cell's_moment_μB": 0, "film's_strain_energy_eV": 4.03, "atoms_within_3.6_Å_of_the_guest_xyz": "O -0.83 0.73 -1.84; O -0.73 -2.00 -0.50; O 2.12 -0.20 -0.47; O -1.46 2.03 0.69; O 1.43 2.27 0.87; O -0.71 -1.82 2.28; O -0.09 -1.44 -3.06; Hf -2.27 2.15 -1.59; Hf 2.98 1.83 -0.36; O 1.70 2.31 -2.07; O 1.82 -0.91 2.92; Hf -2.02 -2.76 1.00"}, "highest_top": {"distance_from_the_lowest_site_Å": 10.9, "film's_bonds_changed_since_then": {"broken": {"Hf–O": 29}, "made": {"Hf–O": 30}}, "neighbours_Å": "O 2.12, O 2.33, O 2.36, O 2.38, O 2.61, O 2.65, Hf 2.87", "guest's_Bader_charge_e": 1.89, "cell's_moment_μB": 0, "highest_filled_level": {"over_the_film's_valence_edge_eV": -0.01, "share_on_the_guest": 0.01}, "lowest_empty_level": {"over_the_film's_valence_edge_eV": 2.91, "share_on_the_guest": 0.4}, "film's_strain_energy_eV": 7.05}, "hops": [{"top_eV": 3.67, "neighbours_at_the_top_Å": "O 2.15, O 2.32, O 2.40, O 2.50, O 2.52, O 2.62", "next_site_eV": 2.08, "neighbours_there_Å": "O 2.19, O 2.32, O 2.34, O 2.51, O 2.54, O 2.54", "guest_moves_Å": 1.9, "film's_largest_move_Å": 2.5, "lesser_sites_passed": 1}, {"top_eV": 4.21, "next_site_eV": 1.11, "neighbours_there_Å": "O 2.15, O 2.18, O 2.26, O 2.42, O 2.44", "guest_moves_Å": 4.0, "film's_largest_move_Å": 2.2, "lesser_sites_passed": 9}, {"top_eV": 2.27, "next_site_eV": 1.44, "guest_moves_Å": 2.4, "film's_largest_move_Å": 1.1, "lesser_sites_passed": 1}, {"top_eV": 5.86, "neighbours_at_the_top_Å": "O 2.11, O 2.14, O 2.15, O 2.23, O 2.47, Hf 2.82", "next_site_eV": 3.34, "neighbours_there_Å": "O 2.14, O 2.20, O 2.24, O 2.37, O 2.42, O 2.55", "guest_moves_Å": 3.2, "film's_largest_move_Å": 2.3, "lesser_sites_passed": 1}, {"top_eV": 5.28, "top_is": "the highest point of a pull or a band, as no saddle converged", "next_site_eV": 2.99, "neighbours_there_Å": "O 2.18, O 2.22, O 2.30, O 2.36, O 2.48, O 2.51", "guest_moves_Å": 0.7, "film's_largest_move_Å": 1.2}, {"top_is": "the highest point of a pull or a band, as no saddle converged", "neighbours_at_the_top_Å": "O 2.12, O 2.33, O 2.36, O 2.38, O 2.61, O 2.65, Hf 2.87", "next_site_eV": 3.25, "neighbours_there_Å": "O 2.10, O 2.25, O 2.32, O 2.32, Hf 3.28", "guest_moves_Å": 5.8, "film's_largest_move_Å": 1.7}], "film's_bonds_changed_at_the_end": {"broken": {"Hf–O": 31}, "made": {"Hf–O": 29}}, "lasting_change_in_the_film_eV": 1.0}}}, "doubts": ["Some of these results are doubtful; see the notes after them."], "notes_on_the_results": {"doubts": ["The search in cell 1 was still finding lower chains or sites near its end.", "In cell 2 the guest leaves the film damaged, so a lower way probably exists, which may be a collective one.", "In the single step over the highest top in cell 2, one of the film's atoms moves 1.7 Å, and the guest only 0.2 Å. That may be what frees the guest, or a lower chain may avoid it.", "In cell 3 the guest leaves the film damaged, so a lower way probably exists, which may be a collective one.", "The highest top in cell 4 is the highest point of a pull or a band, as no saddle converged, so it's rough, and more often too high than too low."]}, "run_times": ["further relaxations at one charge, in r²SCAN at the searches' cutoff, in our DFT code, 4 runs (109 atoms): 64 to 98 s each on one H100.", "a stretch of the search for hops, in r²SCAN at the searches' cutoff, in our DFT code, 18 runs (109 atoms): 398 to 2,385 s each on one H100.", "searches for saddles and their ends with a learned potential, and not DFT, 14 runs (109 atoms): 444 to 1,036 s each on one shared H100.", "saddles from proposed paths, in r²SCAN at the searches' cutoff, in our DFT code, 7 runs (109 atoms): 129 to 386 s each on one H100.", "bands that could complete a lower chain, in r²SCAN at the searches' cutoff, in our DFT code, 4 runs (109 atoms): 25 to 60 s each on one H100.", "relaxations of the film with the guest taken out, in r²SCAN at the searches' cutoff, in our DFT code, 7 runs (108 atoms): 342 to 895 s each on 4 vCPUs (AMD EPYC 9755).", "single points in r²SCAN, with the search for lower states, in our DFT code, 19 runs (108 to 109 atoms): 104 to 943 s each on 8 vCPUs (AMD EPYC 9755).", "single points in r²SCAN, then r²SCAN+rVV10, then PBEsol, with the search for lower states, in our DFT code, 8 runs (109 atoms): 172 to 309 s each on 8 vCPUs (AMD EPYC 9755).", "single points in HSE06, then DD-PBE0, with the search for lower states, in our DFT code, 8 runs (109 atoms): 17 to 27 s each on one H100."]}